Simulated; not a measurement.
{"formula": "MgCdTe2", "space_group": "P-4m2", "property": "point defect", "of": {"defect": "Mg on Cd's site"}, "method": {"name": "r²SCAN+rVV10 supercell at one k-point, searched from several starting structures in PBEsol, corrected for its size, and set against HSE06's band edges", "program": "VASP 6.6.1, with our DFT code for the band edges and the permittivity, and pydefect 0.10.1 for the correction", "known_error": "This sort of defect wasn't checked systematically, but donors' levels deeper than 0.1 eV were 0.4 eV from measured ones on average, and anion vacancies' 0.6 eV; formation energies were 0.5 eV off for Schottky and Frenkel pairs, nearly all in halides, and a like calculation of neutral oxygen vacancies was 0.8 eV off."}, "notes": ["Charges from +2 to −2 were calculated, in a supercell of 48 atoms whose images lie 12.1 Å apart. There, at one mean-value k-point, away from Γ, VASP relaxed 16 defect structures with PBEsol, and then, with r²SCAN+rVV10, the best at each charge that the defect held. A relaxation stops, often at its first step in the second functional, once it is predicted to gain under 4 meV more in the first or 8 meV in the second, and that gain is counted. One that runs out of steps may have up to 50 meV left. The size correction (after Kumagai and Oba) uses a static permittivity of 8.6 to 8.7 by axis.", "An electron that might trap itself beside it wasn't sought. Only the nearest neighbours are listed, so longer bonds may be left out.", "The remaining notes are on the crystal's structure and ground state.", "The gap in r²SCAN+rVV10 is typically 20 to 30% too narrow, by our tests.", "With spin–orbit coupling a gap in r²SCAN+rVV10 is usually too narrow, so it needn't be nearer the real one than the gap without."], "structure": {"cell": {"a": 4.589, "c": 6.454}, "sites": [["Mg", "1a", 0, 0, 0], ["Cd", "1c", 0.5, 0.5, 0.5], ["Te", "2g", 0, 0.5, 0.2445]], "relaxed_in": "r²SCAN+rVV10", "starting_structure": "a calculated one from the Materials Project"}, "values": {"host_band_gap_eV": 2.37, "stable_charges": [0], "transition_levels": [], "formation_energy_with_fermi_level_at_valence_band_top_eV": {"+2": 0.83, "0": -0.01}, "formation_energy_with_fermi_level_in_mid_gap_eV": -0.01, "growth_for_these_energies": {"favours_the_defect": "most", "chemical_potentials_from_elements_at_0_K_eV": {"Mg": -1.02, "Cd": 0.0}, "in_equilibrium_with": ["solid CdTe from the Materials Project", "solid MgTe from the Materials Project"]}}, "ground_state": {"method": "r²SCAN+rVV10", "program": "our DFT code", "energy_above_hull_meV_per_atom": 3, "magnetic_order": "none"}, "notes_on_the_results": {"notes": ["Aligned by the mean electrostatic potential, HSE06's valence-band top lies 0.25 eV below r²SCAN+rVV10's, and its conduction-band bottom 0.12 eV above r²SCAN+rVV10's, whose gap is 2.00 eV with the supercell's settings. These values leave out spin–orbit coupling, which narrows the ground state's gap by 0.25 eV. Unless it is said below, a deep level stays put while those edges move, so its depth changes by that edge's shift.", "The defect is neutral at every Fermi level, with no level in the gap. No positive state was found to be stable in the gap (though the crossing (+2/0) lies only 0.42 eV inside the valence band).", "At a charge of 0, it has 4 Te at 2.80 Å, where Cd had 4 Te at 2.83 Å.", "These energies put the crystal 3 meV per atom above its competing phases of other formulas, which is within the functional's error, so it is taken as level with them, which narrows the chemical potentials' range or fixes them.", "When neutral it costs about nothing, so it mixes freely with the host."]}, "run_times": {"this_property": ["Our DFT code, r²SCAN single point, 2 runs (4 atoms): 6 s (64 k-points) and 6 s (256 k-points) on 4 vCPUs (AMD EPYC).", "Our DFT code, r²SCAN single point with band energies, 3 runs (4 atoms): from 4 s (245 k-points, bands at 4 k-points) to 9 s (64 k-points, bands at 66 k-points) on 4 vCPUs, summing to 19 s.", "Our DFT code, HSE06 single point with band energies (4 atoms, 64 k-points, bands at 1 k-point): 11 s on 16 vCPUs (AMD EPYC).", "Our DFT code, r²SCAN DFPT Γ-point phonons, permittivity and Born charges with their ground state (4 atoms, 108 k-points, further k-points of its own for the field's response): 1.9 min on 4 vCPUs (Intel Xeon Platinum 8259CL).", "pydefect, finite-size charge corrections, 13 runs: 2 to 3 s each on 4 vCPUs, summing to 31 s.", "Its runs, timed or not, include those on the perfect crystal, and any on an element, but not those behind its hull of competing phases."]}}